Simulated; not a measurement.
{"series": "Loss of OEt from MH(OEt) as a radical, in the gas", "what_changes": "the central atom, M", "about": "These values are gathered from the members' own records, and the series may have further members that aren't given here. A pair of members is compared in the methods that have both. The methods disagree on it if two put it in opposite orders, each by more than any stated margin, and it's otherwise too close to tell if one is within that margin. Signs are counted likewise. A percentage is null where the mean size is within the margin. Agreement between methods doesn't show that they're right.", "quantities": [{"quantity": "the reaction's enthalpy at 298 K, in kJ/mol", "methods_and_checks": ["Single points, in Gaussian bases, on PBE0-D3(BJ) structures, with shared vibrational and spin–orbit terms. CCSD(T) is in a triple-zeta basis, with MP2's correction to quadruple zeta. A member may never have been made. The check that follows covers only the members that are marked as within it. On 36 measured main-group bond enthalpies (nearly all to H, halogens or alkyls, and none of them to Ga or In), ωB97M-V is off by a mean of 10 kJ/mol (3.1%), and passes the marks that were set beforehand."], "members": [{"member": "ZnH(OEt)", "note": "ωB97M-V's reaction energy is 27 kJ/mol below CCSD(T)'s 404 (both electronic), so the main value is unsure.", "ωB97M-V": 359.7, "PBE0-D3(BJ)": 341.9, "r²SCAN-D4": 345.3, "ωB97M(2)": 371.9, "CCSD(T)": 386.8}, {"member": "SeH(OEt)", "ωB97M-V": 206.1, "PBE0-D3(BJ)": 201.1, "r²SCAN-D4": 195.6, "ωB97M(2)": 220.3, "CCSD(T)": 217.0}, {"member": "TeH(OEt)", "note": "TeH has a degenerate ground state, whose spin–orbit lowering (about 22 kJ/mol to first order) is treated only roughly, and may be missed in part or wholly. Every method shares that error.", "ωB97M-V": 192.7, "PBE0-D3(BJ)": 186.9, "r²SCAN-D4": 182.0, "ωB97M(2)": 207.2, "CCSD(T)": 206.5}], "agreement": {"margin": 4.0, "all methods": {"on_each_member's_sign": {"agree": 3, "disagree": 0}, "on_each_pair's_order": {"agree": 3, "disagree": 0}}, "PBE0-D3(BJ) against ωB97M-V": {"on_each_member's_sign": {"agree": 3, "disagree": 0}, "on_each_pair's_order": {"agree": 3, "disagree": 0}, "mean_difference": -9.53, "mean_absolute_difference_as_percent_of_the_mean_size": 3.8, "mean_absolute_difference_in_changes_between_members_as_percent_of_their_mean_size": 7.7}, "r²SCAN-D4 against ωB97M-V": {"on_each_member's_sign": {"agree": 3, "disagree": 0}, "on_each_pair's_order": {"agree": 3, "disagree": 0}, "mean_difference": -11.9, "mean_absolute_difference_as_percent_of_the_mean_size": 4.7, "mean_absolute_difference_in_changes_between_members_as_percent_of_their_mean_size": 2.3}, "ωB97M(2) against ωB97M-V": {"on_each_member's_sign": {"agree": 3, "disagree": 0}, "on_each_pair's_order": {"agree": 3, "disagree": 0}, "mean_difference": 13.6, "mean_absolute_difference_as_percent_of_the_mean_size": 5.4, "mean_absolute_difference_in_changes_between_members_as_percent_of_their_mean_size": 1.4}, "CCSD(T) against ωB97M-V": {"on_each_member's_sign": {"agree": 3, "disagree": 0}, "on_each_pair's_order": {"agree": 3, "disagree": 0}, "mean_difference": 17.3, "mean_absolute_difference_as_percent_of_the_mean_size": 6.8, "mean_absolute_difference_in_changes_between_members_as_percent_of_their_mean_size": 9.7}}}, {"quantity": "the length of the bond that breaks, in Å", "methods_and_checks": ["Relaxed in PBE0-D3(BJ), in the DFT code. On 33 measured gas-phase bond lengths, PBE0-D3(BJ) is off by a mean of 0.009 Å (0.5%), and passes the marks that were set beforehand."], "members": [{"member": "ZnH(OEt)", "PBE0-D3(BJ)": 1.762}, {"member": "SeH(OEt)", "PBE0-D3(BJ)": 1.791}, {"member": "TeH(OEt)", "PBE0-D3(BJ)": 1.955}]}]}